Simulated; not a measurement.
{"formula": "Sn3Ir2Se3", "space_group": "R-3", "property": "Bader charges", "method": {"name": "r²SCAN, with Bader's analysis of the density", "program": "our DFT code", "known_error": "In our tests on over 100 crystals, our DFT code's and VASP's mean charges of an element differed by 0.01 e in the median, and by about 0.3 e at most, in perchlorates, where our DFT code's match a calculation with all the electrons."}, "notes": ["A Bader charge is not an oxidation state: in a salt it's usually smaller, and in an alloy it also counts how the atoms share the space.", "Our own script averages the atoms' charges, and gives any maximum of the density on a bond between two like atoms of a non-metal or metalloid to those atoms.", "The values leave out spin–orbit coupling."], "structure": {"cell": {"a": 12.75, "c": 15.641}, "sites": [["Sn", "18f", 0.0103, 0.1716, 0.3395], ["Sn", "18f", 0.0608, 0.6049, 0.6068], ["Ir", "6c", 0, 0, 0.2463], ["Ir", "18f", 0.0004, 0.5002, 0.7549], ["Se", "18f", 0.0173, 0.1813, 0.8344], ["Se", "18f", 0.0523, 0.601, 0.1005]], "relaxed_in": "r²SCAN", "starting_structure": "a calculated one from the Materials Project"}, "values": {"mean_charges_e": {"Sn": 0.92, "Ir": -0.54, "Se": -0.56}, "mean_basin_volumes_Å3": {"Sn": 21.2, "Ir": 21.7, "Se": 24.9}}, "ground_state": {"method": "r²SCAN", "program": "our DFT code", "energy_above_hull_meV_per_atom": 0, "magnetic_order": "none"}, "notes_on_the_results": {"notes": ["The remaining notes are on the crystal's structure and ground state.", "At its size, the gap in r²SCAN is typically 20 to 40% too narrow, by our tests, and can be under half the real one."]}, "run_times": {"this_property": ["Our DFT code, r²SCAN single point with Bader charges (32 atoms, 54 k-points): 32 s on 16 vCPUs (AMD EPYC)."]}}